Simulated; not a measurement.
{"formula": "La2Au2Ga3", "space_group": "C2/m", "property": "plasma frequency and Fermi velocity", "method": {"name": "r²SCAN", "program": "The DFT code and BoltzTraP2 26.3.1", "known_error": "In our tests on 28 metals, its plasma frequencies missed the measured ones by 13% in the median and were mostly too high, most of all in the magnets Fe and FeSn, at 1.7 and 2.6 times the measured."}, "notes": ["BoltzTraP2 interpolated the bands from 1020 irreducible k-points. The sums over the Fermi surface are at 300 K, without spin–orbit coupling. The plasma frequency is Drude's, unscreened. All electrons are taken to have one mean free path λ, which isn't calculated. Correlations that make electrons heavier are left out."], "values": {"plasma_frequency_eV": 3.77, "rms_fermi_velocity_1e5_m_per_s": 4.5, "resistivity_times_mean_free_path_1e-16_ohm_m2": 17.3, "lowest_plasma_frequency_eV": 3.64, "highest_plasma_frequency_eV": 3.94, "resistivity_times_mean_free_path_along_best_axis_1e-16_ohm_m2": 15.0, "resistivity_times_mean_free_path_along_worst_axis_1e-16_ohm_m2": 19.2}, "structure": {"cell": {"a": 10.737, "b": 4.602, "c": 6.69, "beta": 110.16}, "sites": [["La", "4i", 0.3478, 0, 0.2238], ["Au", "4i", 0.3456, 0, 0.7355], ["Ga", "2a", 0, 0, 0], ["Ga", "4i", 0.0917, 0, 0.4166]], "relaxed_in": "r²SCAN", "starting_structure": "a calculated one from the Alexandria database"}, "ground_state": {"method": "r²SCAN", "program": "dft", "energy_above_hull_meV_per_atom": 116, "magnetic_order": "none"}, "notes_on_the_results": {"notes": ["The plasma frequency is 3.94 eV at 10° from [101], 3.73 at 17° from [10−1] and 3.64 along b, with a root mean square of 3.77. On their own k-mesh, these sums have 0.60 states per eV and atom at the Fermi level.", "The resistivity times λ is 15.0 × 10⁻¹⁶ Ω m² at 17° from the normal to the ab plane, 18.2 at 17° from a and 19.2 along b, with a harmonic mean of 17.3."]}, "run_times": {"this_property": ["r²SCAN single point with band energies, 5 runs (7 atoms, 288 k-points): from 7 s (bands at 138 k-points) to 32 s (bands at 320 k-points) on 16 vCPUs, summing to 92 s.", "BoltzTraP2, band interpolation and Boltzmann transport, 3 runs (7 atoms, 5 bands): from 6 s (138 irreducible k-points) to 11 s (1,020 irreducible k-points) on 4 vCPUs (AMD EPYC), summing to 25 s.", "Together these used 26 vCPU-minutes."]}}